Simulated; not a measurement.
{"material": "amorphous Ta₀.₉La₀.₁O₂.₄ on monolayer MoS₂", "family": "amorphous insulators on monolayer channels", "design": {"channel": "MoS2", "host": "Ta", "guest": "La", "share": 0.1, "nitrogen": 0}, "what": "one periodic stack of amorphous Ta₀.₉La₀.₁O₂.₄ and monolayer MoS₂, with two interfaces", "formula": "La3Mo12Ta27H8O76S24", "method": "A stack is periodic, with one perfect trigonal prismatic sheet of 12 formula units between the two faces of a film of the insulator. The film was melted and quenched alone by the learned potential PET-MAD, with every mass set to 25 u, and four hydrogens on each face, which extra anions balance (two H₂O in an oxide). Restraints kept it within 21 Å, the anions apart, and each hydrogen on an anion near its face. That potential, with D3's dispersion, laid the sheet on the film and set the stack's height. Then r²SCAN+rVV10 relaxed its atoms for up to about eight steps at Γ, and r²SCAN at one other k-point lined up the sheet and the film's middle by the potentials at their atoms. The insulator's edges are medians over 6 cells of the glass alone, which PET-MAD quenched and r²SCAN relaxed. They are from PBE0 with 1/ε∞ of exact exchange, in one snapshot of PET-MAD's zero-point and 300 K vibrations. The sheet is cut from the 2H crystal, as r²SCAN+rVV10 relaxes that. Its edges are the free sheet's in HSE06, each moved as spin–orbit coupling moves r²SCAN's. The code is our DFT code, but for the crystal, the spin–orbit shifts and the glass's ε∞, which are VASP's.", "check_against_measurements": {"summary": "This method failed its check, against 20 barriers for holes by photoemission on MoS₂ and WS₂ of one or more layers. A change of insulator was 1.31 eV off (root mean square), where 0.5 was allowed and predicting no change gives 1.28. The values were 1.0 eV off, and the worst, one each of TiO₂ and ZnO, 2.5 eV. Three changes of channel on silica were 0.95 eV off, against 0.57. Six conduction edges by internal photoemission were from 0.4 eV too low to 1.4 eV too high. These figures are from before hydrogen was tethered to the anions in the melt. The channel's gap, which the barrier for electrons subtracts, is unchecked, as are the density, the permittivity and the bonds.", "properties": {}}, "caveats": ["The barriers rest on the dipoles of the film's faces, which the potential and the assumed amount of hydrogen set, and the standard errors leave that out. The potential feels no long-range field, and nothing keeps a film unpolarised. So a stack's barriers are for the film's middle, between faces whose own can differ by 2 eV. An insulator that is grown on a sheet may meet it quite differently, and its screening of the sheet's gap isn't included.", "A stack has a gap if r²SCAN gives it over 0.3 eV at its one k-point. The others are averaged in, and the mean is unsound if they are the majority.", "By our own rule, a cell is partly crystallised if its cations' strongest Bragg peak is over half a perfect crystal's. Glassy ones have 0.15 to 0.4 of it, and some lie between.", "The hybrid's gaps of these glasses can miss those of real films by about 2 eV either way. Silica's is 9.9 eV against a measured 8.9 (Afanas'ev and Stesmans, 2000).", "The quick quench leaves defects in some films, such as molecules of water, or silicon with under four anions."], "this_stack": {"electron_barrier_ev": 0.788, "hole_barrier_ev": 2.696, "r2scan_gap_at_one_k_point_ev": 2.114}, "mean_of_all_stacks": {"electron_barrier_ev": 1.237, "hole_barrier_ev": 2.247, "percent_with_a_gap": 100.0}, "partly_crystallised": false, "strongest_bragg_peak_of_the_cations": 0.309, "closest_pair_across_without_hydrogen": {"atoms": "S–O", "angstrom": 2.76}, "hydrogens_on_no_anion": 0, "oxygens_with_two_or_more_hydrogens": 3, "quench_ps": 14.4, "structure_from_learned_potential": {"lattice_angstrom": [[11.0, 0.0, 0.0], [-5.5, 9.526, 0.0], [0.0, 0.0, 26.002]], "sites_fractional": [["Mo", 0.1738, 0.6658, 0.0628], ["S", 0.8405, 0.3326, 0.003], ["S", 0.841, 0.3325, 0.1225], ["Mo", 0.3404, 0.9984, 0.063], ["S", 0.0073, 0.6653, 0.0031], ["S", 0.0071, 0.6657, 0.1226], ["Mo", 0.175, 0.1665, 0.062], ["S", 0.8405, 0.8313, 0.0026], ["S", 0.8402, 0.8327, 0.1224], ["Mo", 0.3411, 0.4991, 0.0624], ["S", 0.0078, 0.1661, 0.0023], ["S", 0.0095, 0.1658, 0.1214], ["Mo", 0.5058, 0.8307, 0.0618], ["S", 0.1745, 0.4998, 0.0028], ["S", 0.1744, 0.4991, 0.1224], ["Mo", 0.5075, 0.3335, 0.063], ["S", 0.173, 0.998, 0.0034], ["S", 0.1735, 0.9996, 0.1223], ["Mo", 0.6739, 0.6655, 0.0625], ["S", 0.342, 0.3332, 0.0027], ["S", 0.3402, 0.3329, 0.1223], ["Mo", 0.8406, 0.9984, 0.062], ["S", 0.5076, 0.665, 0.0024], ["S", 0.5072, 0.6659, 0.1221], ["Mo", 0.674, 0.1654, 0.0628], ["S", 0.3392, 0.8312, 0.0029], ["S", 0.341, 0.8321, 0.1225], ["Mo", 0.8407, 0.4993, 0.0628], ["S", 0.5086, 0.1676, 0.004], ["S", 0.5075, 0.1665, 0.1227], ["Mo", 0.0065, 0.8312, 0.0628], ["S", 0.6742, 0.499, 0.003], ["S", 0.6744, 0.5, 0.1227], ["Mo", 0.0078, 0.3323, 0.0625], ["S", 0.6731, 0.999, 0.0023], ["S", 0.6714, 0.9961, 0.1212], ["Ta", 0.5936, 0.8098, 0.3379], ["O", 0.9414, 0.0285, 0.4151], ["O", 0.5857, 0.609, 0.7038], ["O", 0.3696, 0.7117, 0.7144], ["Ta", 0.1282, 0.1779, 0.7869], ["O", 0.7299, 0.0515, 0.8638], ["O", 0.0552, 0.8162, 0.817], ["O", 0.7575, 0.8392, 0.3621], ["O", 0.5142, 0.3739, 0.6363], ["Ta", 0.585, 0.6012, 0.4718], ["O", 0.6441, 0.8391, 0.7796], ["Ta", 0.1884, 0.6722, 0.6933], ["Ta", 0.986, 0.6229, 0.5778], ["O", 0.5004, 0.2008, 0.7388], ["Ta", 0.6497, 0.3167, 0.7912], ["Ta", 0.6322, 0.1835, 0.3585], ["Ta", 0.0827, 0.0657, 0.4653], ["O", 0.7015, 0.6844, 0.6097], ["O", 0.4849, 0.6945, 0.4593], ["O", 0.0667, 0.481, 0.4623], ["O", 0.2103, 0.1033, 0.7397], ["O", 0.5107, 0.1241, 0.4224], ["O", 0.9463, 0.5584, 0.2917], ["Ta", 0.5317, 0.4744, 0.3454], ["Ta", 0.3883, 0.0803, 0.6854], ["Ta", 0.3067, 0.1641, 0.3359], ["O", 0.3869, 0.3397, 0.3006], ["Ta", 0.0612, 0.0099, 0.6795], ["O", 0.982, 0.8446, 0.7147], ["Ta", 0.826, 0.8537, 0.5684], ["O", 0.7893, 0.5565, 0.7135], ["O", 0.1822, 0.1194, 0.8419], ["O", 0.1679, 0.0733, 0.3903], ["Ta", 0.7361, 0.0485, 0.7975], ["O", 0.2265, 0.8266, 0.2515], ["Ta", 0.8543, 0.3882, 0.4572], ["O", 0.9775, 0.9913, 0.524], ["Ta", 0.073, 0.7053, 0.4586], ["Ta", 0.0954, 0.3898, 0.5213], ["O", 0.5042, 0.0792, 0.6377], ["O", 0.2354, 0.0718, 0.6407], ["La", 0.3155, 0.999, 0.8135], ["O", 0.3569, 0.0134, 0.9062], ["O", 0.735, 0.2048, 0.2969], ["Ta", 0.3454, 0.7318, 0.495], ["Ta", 0.7566, 0.0619, 0.2643], ["O", 0.7952, 0.2577, 0.4024], ["O", 0.6426, 0.5734, 0.4088], ["O", 0.1143, 0.252, 0.4832], ["La", 0.654, 0.1033, 0.5675], ["Ta", 0.677, 0.5405, 0.6532], ["O", 0.9157, 0.5683, 0.5058], ["Ta", 0.0289, 0.3077, 0.6408], ["O", 0.4191, 0.3075, 0.395], ["O", 0.5046, 0.197, 0.5331], ["O", 0.7414, 0.7201, 0.5078], ["O", 0.2912, 0.9014, 0.7114], ["Ta", 0.9127, 0.6622, 0.7707], ["O", 0.4404, 0.1125, 0.3226], ["O", 0.5287, 0.9815, 0.7804], ["O", 0.6801, 0.38, 0.4638], ["O", 0.8431, 0.2074, 0.6316], ["O", 0.8376, 0.1266, 0.2057], ["O", 0.168, 0.7163, 0.5251], ["O", 0.6353, 0.8509, 0.269], ["O", 0.7582, 0.2275, 0.7752], ["O", 0.9348, 0.573, 0.4066], ["O", 0.8638, 0.2764, 0.5099], ["O", 0.0736, 0.6485, 0.7473], ["O", 0.0595, 0.1886, 0.6894], ["O", 0.5886, 0.9736, 0.3552], ["O", 0.6695, 0.379, 0.3515], ["O", 0.0626, 0.8637, 0.457], ["O", 0.8273, 0.4936, 0.808], ["O", 0.1341, 0.2889, 0.5853], ["O", 0.1371, 0.7095, 0.6301], ["O", 0.0305, 0.4493, 0.5816], ["O", 0.2604, 0.7611, 0.4349], ["La", 0.3433, 0.2619, 0.5736], ["O", 0.7152, 0.9317, 0.5636], ["O", 0.6891, 0.5843, 0.3043], ["O", 0.551, 0.2155, 0.8447], ["O", 0.9016, 0.0589, 0.3045], ["O", 0.5396, 0.0159, 0.2381], ["Ta", 0.4373, 0.781, 0.7816], ["O", 0.9311, 0.0858, 0.7855], ["O", 0.4675, 0.6098, 0.3461], ["Ta", 0.6015, 0.623, 0.7746], ["O", 0.7869, 0.7173, 0.7999], ["O", 0.2809, 0.5457, 0.527], ["O", 0.3036, 0.7793, 0.8225], ["O", 0.4371, 0.6098, 0.8057], ["Ta", 0.4803, 0.2409, 0.4656], ["O", 0.9296, 0.9652, 0.6283], ["O", 0.5646, 0.4429, 0.7898], ["O", 0.9679, 0.7771, 0.5751], ["O", 0.1134, 0.4773, 0.681], ["O", 0.1417, 0.0543, 0.2979], ["O", 0.8165, 0.5123, 0.6142], ["O", 0.9565, 0.7918, 0.3426], ["O", 0.4743, 0.423, 0.501], ["O", 0.4627, 0.891, 0.5267], ["Ta", 0.852, 0.5867, 0.3384], ["Ta", 0.9758, 0.9725, 0.3491], ["O", 0.2795, 0.1427, 0.4859], ["O", 0.2097, 0.3709, 0.7895], ["H", 0.4645, 0.9229, 0.229], ["H", 0.1886, 0.8871, 0.259], ["H", 0.1494, 0.7334, 0.2589], ["H", 0.4948, 0.0526, 0.2607], ["H", 0.0117, 0.8613, 0.8351], ["H", 0.2927, 0.4601, 0.8004], ["H", 0.2934, 0.0119, 0.9324], ["H", 0.444, 0.1022, 0.9094]]}, "structure_after_r2scan": {"lattice_angstrom": [[11.0, 0.0, 0.0], [-5.5, 9.526, 0.0], [0.0, 0.0, 26.002]], "sites_fractional": [["Mo", 0.1775, 0.6545, 0.0639], ["S", 0.8446, 0.3212, 0.0036], ["S", 0.8449, 0.3213, 0.1238], ["Mo", 0.3451, 0.9878, 0.064], ["S", 0.0108, 0.6541, 0.0038], ["S", 0.0108, 0.6541, 0.1241], ["Mo", 0.1785, 0.1555, 0.0632], ["S", 0.8446, 0.8209, 0.0036], ["S", 0.844, 0.8217, 0.1239], ["Mo", 0.3444, 0.4878, 0.0634], ["S", 0.0114, 0.155, 0.0031], ["S", 0.013, 0.1546, 0.1229], ["Mo", 0.5104, 0.8203, 0.0626], ["S", 0.1775, 0.4883, 0.0036], ["S", 0.1779, 0.4875, 0.1237], ["Mo", 0.5115, 0.3223, 0.064], ["S", 0.1768, 0.9868, 0.0045], ["S", 0.1779, 0.9883, 0.1238], ["Mo", 0.6779, 0.6548, 0.0636], ["S", 0.3455, 0.3218, 0.0033], ["S", 0.3441, 0.3216, 0.1237], ["Mo", 0.8448, 0.9879, 0.0633], ["S", 0.5112, 0.6537, 0.0031], ["S", 0.5108, 0.6547, 0.1233], ["Mo", 0.6787, 0.1545, 0.0638], ["S", 0.3433, 0.8206, 0.0035], ["S", 0.3456, 0.8211, 0.1238], ["Mo", 0.8444, 0.4877, 0.0638], ["S", 0.513, 0.1562, 0.0047], ["S", 0.5119, 0.1553, 0.1239], ["Mo", 0.0103, 0.8202, 0.064], ["S", 0.6781, 0.488, 0.0037], ["S", 0.6781, 0.4887, 0.124], ["Mo", 0.0112, 0.321, 0.0636], ["S", 0.6782, 0.9882, 0.003], ["S", 0.6755, 0.9846, 0.1224], ["Ta", 0.594, 0.8127, 0.3383], ["O", 0.9424, 0.0351, 0.4146], ["O", 0.5808, 0.614, 0.7022], ["O", 0.3673, 0.7163, 0.7124], ["Ta", 0.1258, 0.1836, 0.786], ["O", 0.7205, 0.0566, 0.862], ["O", 0.0534, 0.8212, 0.8169], ["O", 0.758, 0.8432, 0.3625], ["O", 0.511, 0.3776, 0.6347], ["Ta", 0.5836, 0.6038, 0.4704], ["O", 0.644, 0.8481, 0.7764], ["Ta", 0.1856, 0.6774, 0.693], ["Ta", 0.9838, 0.6266, 0.5778], ["O", 0.4964, 0.2072, 0.7376], ["Ta", 0.648, 0.3237, 0.7897], ["Ta", 0.635, 0.1855, 0.358], ["Ta", 0.083, 0.0696, 0.4644], ["O", 0.7014, 0.6893, 0.6094], ["O", 0.4818, 0.6956, 0.4583], ["O", 0.0674, 0.4847, 0.4627], ["O", 0.2063, 0.1064, 0.739], ["O", 0.5128, 0.1281, 0.4226], ["O", 0.9481, 0.5615, 0.2919], ["Ta", 0.5325, 0.4778, 0.3439], ["Ta", 0.3832, 0.085, 0.6849], ["Ta", 0.3091, 0.1661, 0.3348], ["O", 0.388, 0.3407, 0.2996], ["Ta", 0.0567, 0.0144, 0.6791], ["O", 0.9762, 0.8479, 0.714], ["Ta", 0.8246, 0.8565, 0.5671], ["O", 0.7833, 0.5589, 0.7138], ["O", 0.1821, 0.1266, 0.8407], ["O", 0.1679, 0.0803, 0.3895], ["Ta", 0.7332, 0.0559, 0.7961], ["O", 0.2313, 0.8271, 0.2579], ["Ta", 0.8545, 0.3921, 0.4571], ["O", 0.9747, 0.9926, 0.5224], ["Ta", 0.0727, 0.7088, 0.458], ["Ta", 0.0932, 0.3927, 0.5221], ["O", 0.4989, 0.0807, 0.6376], ["O", 0.2322, 0.0789, 0.64], ["La", 0.3159, 0.0071, 0.8134], ["O", 0.3502, 0.0144, 0.9058], ["O", 0.7406, 0.2109, 0.2972], ["Ta", 0.3431, 0.7332, 0.495], ["Ta", 0.7583, 0.0655, 0.2642], ["O", 0.7965, 0.2609, 0.4026], ["O", 0.6419, 0.5762, 0.4075], ["O", 0.1173, 0.2553, 0.4857], ["La", 0.6504, 0.1049, 0.5687], ["Ta", 0.6719, 0.5441, 0.6532], ["O", 0.915, 0.5712, 0.5055], ["Ta", 0.0238, 0.3116, 0.6419], ["O", 0.4211, 0.3102, 0.3937], ["O", 0.5038, 0.2002, 0.5325], ["O", 0.739, 0.7216, 0.5073], ["O", 0.2865, 0.9057, 0.711], ["Ta", 0.9096, 0.668, 0.7706], ["O", 0.4448, 0.1161, 0.3221], ["O", 0.5253, 0.9877, 0.7777], ["O", 0.6808, 0.3853, 0.4637], ["O", 0.8376, 0.2127, 0.6325], ["O", 0.8403, 0.1276, 0.2059], ["O", 0.1658, 0.7193, 0.5247], ["O", 0.6404, 0.8543, 0.27], ["O", 0.7562, 0.2348, 0.7724], ["O", 0.9339, 0.574, 0.4067], ["O", 0.8642, 0.2799, 0.5097], ["O", 0.0689, 0.6528, 0.7463], ["O", 0.0529, 0.1909, 0.6906], ["O", 0.592, 0.9794, 0.3555], ["O", 0.6715, 0.3829, 0.3512], ["O", 0.0633, 0.8684, 0.4565], ["O", 0.8244, 0.5001, 0.808], ["O", 0.1301, 0.2925, 0.5867], ["O", 0.1348, 0.7128, 0.6294], ["O", 0.0278, 0.4525, 0.5819], ["O", 0.2592, 0.7638, 0.4346], ["La", 0.3377, 0.264, 0.5715], ["O", 0.715, 0.9362, 0.5628], ["O", 0.691, 0.5873, 0.3032], ["O", 0.5492, 0.2205, 0.8426], ["O", 0.9043, 0.0623, 0.3047], ["O", 0.542, 0.0178, 0.2382], ["Ta", 0.4357, 0.7874, 0.7795], ["O", 0.9283, 0.0921, 0.7862], ["O", 0.4675, 0.6113, 0.345], ["Ta", 0.6, 0.6298, 0.7734], ["O", 0.7843, 0.7238, 0.7997], ["O", 0.2794, 0.5492, 0.5281], ["O", 0.3005, 0.7839, 0.8198], ["O", 0.4387, 0.6197, 0.8057], ["Ta", 0.4814, 0.245, 0.4648], ["O", 0.9296, 0.9702, 0.6263], ["O", 0.5619, 0.4496, 0.7887], ["O", 0.9671, 0.7814, 0.5741], ["O", 0.1094, 0.4811, 0.6812], ["O", 0.1435, 0.0525, 0.2977], ["O", 0.8159, 0.5189, 0.6147], ["O", 0.955, 0.793, 0.3439], ["O", 0.4718, 0.425, 0.4994], ["O", 0.4602, 0.8908, 0.5274], ["Ta", 0.8515, 0.5877, 0.3381], ["Ta", 0.9774, 0.9754, 0.3486], ["O", 0.2799, 0.1448, 0.4846], ["O", 0.209, 0.3775, 0.7867], ["H", 0.47, 0.9259, 0.2265], ["H", 0.1862, 0.8831, 0.2595], ["H", 0.1545, 0.7319, 0.2624], ["H", 0.493, 0.0506, 0.2606], ["H", 0.009, 0.8627, 0.8367], ["H", 0.2905, 0.4629, 0.8005], ["H", 0.2833, 0.0022, 0.9326], ["H", 0.439, 0.0953, 0.9155]]}, "definitions": "The barrier for holes is the channel's valence edge less the insulator's, and that for electrons is the insulator's conduction edge less the channel's. By our own rule, the glass's valence edge passes over one filled level for every 20 anions, which in oxides usually puts it 0.2 to 0.7 eV under the highest, and with nitrogen can put it further. Its conduction edge passes over up to as many empty levels that are spread over fewer than ten atoms.", "run_times": ["r²SCAN and HSE06 on the channel in our DFT code, 2 runs (3 to 12 atoms): 8 to 30 s each on 16 vCPUs (AMD EPYC, Intel Xeon).", "melt, quench and vibrations of the glass with PET-MAD, 6 runs (102 atoms): 1,970 to 2,643 s each on 4 vCPUs (AMD EPYC).", "r²SCAN relaxation of the glass in our DFT code, 6 runs (102 atoms): 142 to 890 s each on 16 vCPUs (AMD EPYC, Intel Xeon).", "levels of the glass in our DFT code, once with HSE06 and twice with dielectric-dependent PBE0, 6 runs (102 atoms): 246 to 553 s each on 16 vCPUs (AMD EPYC).", "melt and quench of the film with PET-MAD, 16 runs (114 atoms): 677 to 2,527 s each on 4 vCPUs (AMD EPYC, Intel Xeon).", "relaxation of the sheet on the film with PET-MAD and D3, 16 runs (150 atoms): 354 to 750 s each on 4 vCPUs (AMD EPYC).", "r²SCAN+rVV10 relaxation of the stack in our DFT code, 16 runs (150 atoms): 63 to 152 s each on 16 vCPUs (AMD EPYC, Intel Xeon)."]}